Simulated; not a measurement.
{"formula": "RhPS4", "space_group": "P-1", "property": "electric field gradients and quadrupole couplings", "method": {"name": "r²SCAN+rVV10", "program": "dft", "known_error": "In our tests on 74 crystals, 83 quadrupole couplings of various elements lay typically 10% from the measured ones, and within 25% four times in five, though small ones can be far off."}, "notes": ["The gradients are for atoms at rest. Vzz is the tensor's principal value of largest size. A coupling is the size of eQVzz/h, for the isotope's tabulated quadrupole moment Q (Stone, IAEA, INDC(NDS)-0833, 2021). A site's number counts its element's sites in the structure's order.", "The remaining notes are on the crystal's structure and ground state.", "The gap in r²SCAN+rVV10 is typically 20 to 30% too narrow, by our tests."], "caution": "Some of these results are doubtful; see the notes after them.", "values": {"sites": {"Rh": {"Vzz_1e21_V_per_m2": -4.0, "asymmetry": 0.22}, "P": {"Vzz_1e21_V_per_m2": -3.79, "asymmetry": 0.34}, "S1": {"Vzz_1e21_V_per_m2": 15.7, "asymmetry": 0.96, "Vzz_axis": "at 19° to its shortest bond (to P)", "isotope": "33S", "quadrupole_coupling_size_MHz": 26.3, "highest_NQR_line_MHz": 15.0}, "S2": {"Vzz_1e21_V_per_m2": 8.48, "asymmetry": 0.72, "Vzz_axis": "at 13° to its shortest bond (to P)", "isotope": "33S", "quadrupole_coupling_size_MHz": 14.2, "highest_NQR_line_MHz": 7.71}, "S3": {"Vzz_1e21_V_per_m2": 15.5, "asymmetry": 0.97, "isotope": "33S", "quadrupole_coupling_size_MHz": 26.1, "highest_NQR_line_MHz": 15.0}, "S4": {"Vzz_1e21_V_per_m2": 8.44, "asymmetry": 0.71, "Vzz_axis": "at 12° to its shortest bond (to P)", "isotope": "33S", "quadrupole_coupling_size_MHz": 14.2, "highest_NQR_line_MHz": 7.64}}}, "structure": {"cell": {"a": 5.853, "b": 6.547, "c": 6.853, "alpha": 94.74, "beta": 100.21, "gamma": 89.03}, "sites": [["Rh", "2i", 0.2281, 0.3879, 0.3859], ["P", "2i", 0.2944, 0.7308, 0.7339], ["S", "2i", 0.0581, 0.7283, 0.912], ["S", "2i", 0.0698, 0.7214, 0.457], ["S", "2i", 0.4329, 0.0853, 0.2534], ["S", "2i", 0.4613, 0.4455, 0.711]], "relaxed_in": "r²SCAN+rVV10", "starting_structure": "a calculated one from the Open Quantum Materials Database"}, "ground_state": {"method": "r²SCAN+rVV10", "program": "dft", "energy_above_hull_meV_per_atom": 81, "magnetic_order": "none"}, "notes_on_the_results": {"notes": ["By Löwdin's projections, S1's p orbital along the axis of Vzz holds 1.17 electrons, and the two across it 1.63 each on average; S2's p orbital along the axis of Vzz holds 1.27 electrons, and the two across it 1.54 each on average; S3's p orbital along the axis of Vzz holds 1.18 electrons, and the two across it 1.64 each on average. These counts move charge from anions to cations, so they compare only between sites with like neighbours, and to about 0.03 electron. In our tests such counts followed large changes of a gradient, but not always those of about 10%.", "Where the asymmetry is near 1, Vzz's sign and axis say little.", "The remaining notes are on the crystal's structure and ground state.", "The crystal lies 81 meV per atom above another structure of this formula, one from our own calculations in space group C2/m."]}, "run_times": {"this_property": ["r²SCAN+rVV10 single point with electric field gradients (12 atoms, 160 k-points): 9 s on 16 vCPUs (AMD EPYC).", "r²SCAN+rVV10 single point (12 atoms, 160 k-points): 12 s on 16 vCPUs (AMD EPYC).", "Together these used 5.6 vCPU-minutes."]}}